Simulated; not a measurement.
{"formula": "Sr2MgSi2O7", "space_group": "P-42_1m", "property": "the band gap in LAK, TASK, mTASK or HLE17, semilocal stand-ins for a hybrid", "method": {"name": "a meta-GGA made for gaps, starting from the crystal as relaxed in r²SCAN", "program": "VASP 6.6.1", "settings": {"functional": "TASK"}, "run_in": "TASK", "in_general": "Each meta-GGA is self-consistent on the ground state's structure and magnetic order, without spin–orbit coupling. Against measured gaps, our mean signed errors for s–p semiconductors and for insulators over 4.5 eV were: TASK +0.1 and −0.5 eV, mTASK +0.4 and +0.5, LAK −0.2 and −2.4, HLE17 −0.3 and −1.7, and r²SCAN −0.6 and −2.5. All were low for oxides with empty d shells, and TASK averaged −0.7 in oxides and fluorides. VASP gives the levels, and our own scripts find the band edges. Any check in GPAW calls Libxc through a wrapper of our own for LAK and HLE17, and makes some of its PAW files afresh."}, "structure": {"cell": {"a": 8.013, "c": 5.163}, "sites": [["Sr", "4e", 0.1653, 0.6653, 0.492], ["Mg", "2a", 0, 0, 0], ["Si", "4e", 0.3613, 0.8613, 0.0561], ["O", "2c", 0, 0.5, 0.8369], ["O", "4e", 0.3601, 0.8601, 0.7454], ["O", "8f", 0.0794, 0.1899, 0.8019]], "relaxed_in": "r²SCAN", "starting_structure": "a measured one from the Crystallography Open Database"}, "values": {"band_gap_in_TASK_in_eV": 7.18, "excess_of_the_least_direct_gap_over_the_band_gap_in_TASK_in_eV": 0.29}, "notes_on_the_results": {"notes": ["Band gap in TASK, by VASP, on the structure that r²SCAN gave: 7.18 eV, indirect, from Z to Γ. The least direct gap is 7.46 eV, at Γ.", "Band gap in r²SCAN itself, by our DFT code in the ground state: 5.26 eV, indirect, from Z to Γ."]}, "run_times": {"this_calculation": ["VASP, TASK ground state and band-edge search (24 atoms, 24 k-points): 7.8 min on 16 vCPUs (AMD EPYC)."]}}